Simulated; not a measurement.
{"formula": "YAlTe2", "space_group": "Pm", "property": "a calculation that gave no result", "of": {"calculation": "an absorption spectrum with spin–orbit coupling", "settings": {"gap": "HSE06", "wavelength": 589, "thickness": 500}}, "method": {"name": "an absorption spectrum with spin–orbit coupling, for the crystal as relaxed in r²SCAN+rVV10", "program": "dft"}, "notes": ["The remaining notes are on the crystal's structure and ground state.", "The ground state's two gaps alone don't show whether spin–orbit coupling has inverted the bands."], "caution": "The crystal's structure or ground state is in some doubt; see the notes after the results.", "structure": {"cell": {"a": 4.261, "b": 4.252, "c": 6.21, "beta": 109.81}, "sites": [["Y", "1a", 0, 0, 0], ["Al", "1b", 0.2663, 0.5, 0.384], ["Te", "1a", 0.715, 0, 0.4076], ["Te", "1b", 0.4199, 0.5, 0.8376]], "relaxed_in": "r²SCAN+rVV10", "starting_structure": "a calculated one from the Alexandria database"}, "ground_state": {"method": "r²SCAN+rVV10", "program": "dft", "energy_above_hull_meV_per_atom": 85, "magnetic_order": "none"}, "notes_on_the_results": {"notes": ["With spin–orbit coupling r²SCAN's bands have no gap, against 0.08 eV without it, and a metal's spectrum with the coupling hasn't been set up here.", "The remaining notes are on the crystal's structure and ground state.", "In r²SCAN+rVV10, a gap as narrow as this crystal's is often half the real one, or less."]}, "run_times": {"this_calculation": ["r²SCAN single point, 2 runs (4 atoms): 7 s (90 k-points) and 10 s (350 k-points) on 4 vCPUs (AMD EPYC).", "r²SCAN single point with band energies, 4 runs (4 atoms, 216 k-points): from 7 s (bands at 11 k-points) to 20 s (bands at 342 k-points) on 4 vCPUs (AMD EPYC), summing to 49 s.", "r²SCAN+SOC single point with band energies (4 atoms, 160 k-points, with a search for the band edges over many further k-points): 16 s on 16 vCPUs (AMD EPYC).", "Together these used 8.7 vCPU-minutes."]}}